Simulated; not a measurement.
{"formula": "CsInNpBr6", "space_group": "P312", "property": "effective masses", "method": {"name": "r²SCAN+rVV10 without spin–orbit coupling or phonons, as the bare bands' conductivity masses, averaged over each edge's carriers at 300 K", "program": "The DFT code and BoltzTraP2 26.3.1"}, "notes": ["A carrier's mass is the harmonic mean over directions.", "The distance to the next band is the least at one k-point, among the states within 0.1 eV of the edge.", "The masses are averaged over magnetic domains.", "The moments are held in their order, which a real crystal may have lost at 300 K. Another order, even of nearly the same energy, can halve or double a heavy mass.", "Values are capped at 50 mₑ. A heavier mass is only rough, and the interpolation's noise can make it far too light.", "In reality an actinide's 5f bands are much changed by spin–orbit coupling and by correlation, which are left out, so the figures for any edge that is made of them are only a rough guide.", "The remaining notes are on the crystal's structure and ground state.", "A partly filled 5f shell has several states in r²SCAN, and a calculation can end in one that is up to 0.1 eV per atom above the lowest, with another gap and another ranking of the magnetic orders.", "The ground state's moments on neptunium are the spins alone, without the orbital moments that spin–orbit coupling brings. The real moments on neptunium, and their order, may be quite different, or they may vanish.", "r²SCAN puts the filled 5f levels of neptunium too high and the empty ones too low, so the real gap may be much wider than r²SCAN's, as it was by 1.5 to 2 eV in our tests of three dioxides.", "r²SCAN+rVV10 can choose the wrong magnetic order, or give one to a crystal that really has none."], "caution": "Some of these results are doubtful; see the notes after them.", "structure": {"cell": {"a": 8.048, "c": 6.816}, "sites": [["Cs", "1a", 0, 0, 0], ["In", "1d", "1/3", "2/3", 0.5], ["Np", "1f", "2/3", "1/3", 0.5], ["Br", "6l", 0.3984, 0.0395, 0.7336]], "relaxed_in": "r²SCAN+rVV10", "starting_structure": "a calculated one from the Alexandria database"}, "values": {"electron_mass_mₑ": "over 50", "electron_masses_by_direction_mₑ": {"in the ab plane": "over 50", "along c": "over 50"}, "electron_density_of_states_mass_mₑ": 19, "effective_density_of_conduction_states_at_300_K_per_cm3": 2.1e+21, "distance_to_the_next_conduction_band_of_its_spin_eV": 0.02, "hole_mass_mₑ": 9.8, "hole_masses_by_direction_mₑ": {"in the ab plane": 10, "along c": 9.1}, "hole_density_of_states_mass_mₑ": 7.4, "effective_density_of_valence_states_at_300_K_per_cm3": 5e+20, "distance_to_the_next_valence_band_of_its_spin_eV": 0.01}, "ground_state": {"method": "r²SCAN+rVV10", "program": "dft", "energy_above_hull_meV_per_atom": 138, "magnetic_order": "antiferromagnetic", "kind_of_order_is_decided_in_this_method": false}, "notes_on_the_results": {"notes": ["Electrons: 100 mₑ in the ab plane and 140 along c, with a harmonic mean of 110. Their density-of-states mass, with all bands and valleys, is 19.4 mₑ. At the edge's own wavevector, the next band of its spin lies 0.03 eV higher. Among the states within 0.1 eV of the edge, that vertical distance falls to about 0.02 eV.", "The gap of these bands, 1.08 eV, is well under HSE06's, 1.88, so their edges may be other states than the real ones, or have other shapes.", "The magnetic cell is twice as large as the crystal's primitive cell. That folds the bands, so the next band can be the same one, brought from another wavevector.", "The remaining notes are on the crystal's structure and ground state.", "The magnetic order is undecided, since the lowest states are too close to rank with confidence.", "The gap depends on the order: in r²SCAN+rVV10 and on the same k-points, another state, with a net moment of 3.0 μB per formula unit, has a gap that is 0.11 eV narrower."], "on_the_method": {"known_error": "We have no test on magnets or on bands as narrow as its electrons' and holes', whose masses depend strongly on the functional, and whose real carriers often hop as small polarons."}}, "run_times": {"this_property": ["r²SCAN+rVV10 single point with band energies, 5 runs (18 atoms, 96 k-points, spin-polarised): from 2.1 min (bands at 24 k-points) to 5.5 min (bands at 320 k-points) on 16 vCPUs, summing to 18 min.", "BoltzTraP2, band interpolation and Boltzmann transport (18 atoms, 12 bands, 136 irreducible k-points): 2 s on 4 vCPUs (AMD EPYC).", "Together these used 4.8 vCPU-hours."]}}